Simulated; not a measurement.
{"formula": "Sr2Ti7O16", "space_group": "R-3", "property": "electric field gradients and quadrupole couplings", "method": {"name": "r²SCAN", "program": "dft", "known_error": "In our tests on 74 crystals, 83 quadrupole couplings of various elements lay typically 10% from the measured ones, and within 25% four times in five, though small ones can be far off."}, "notes": ["The gradients are for atoms at rest. Vzz is the tensor's principal value of largest size. A coupling is the size of eQVzz/h, for the isotope's tabulated quadrupole moment Q (Stone, IAEA, INDC(NDS)-0833, 2021). A site's number counts its element's sites in the structure's order.", "The remaining notes are on the crystal's structure and ground state.", "The gap in r²SCAN is typically 20 to 30% too narrow, by our tests."], "caution": "Some of these results are doubtful; see the notes after them.", "values": {"sites": {"Sr": {"Vzz_1e21_V_per_m2": -5.27, "asymmetry": 0.0, "isotope": "87Sr", "quadrupole_coupling_size_MHz": 38.9, "highest_NQR_line_MHz": 6.48}, "Ti1": {"Vzz_1e21_V_per_m2": 0.153, "asymmetry": 0.0, "Vzz_axis": "along c", "isotope": "49Ti", "quadrupole_coupling_size_MHz": 0.912, "highest_NQR_line_MHz": 0.195}, "Ti2": {"Vzz_1e21_V_per_m2": 6.05, "asymmetry": 0.44, "Vzz_axis": "at 81° to its shortest bond (to O)", "isotope": "49Ti", "quadrupole_coupling_size_MHz": 36.1, "highest_NQR_line_MHz": 7.59}, "O1": {"Vzz_1e21_V_per_m2": -1.53, "asymmetry": 0.0, "isotope": "17O", "quadrupole_coupling_size_MHz": 0.946, "highest_NQR_line_MHz": 0.284}, "O2": {"Vzz_1e21_V_per_m2": -1.33, "asymmetry": 0.0, "isotope": "17O", "quadrupole_coupling_size_MHz": 0.824, "highest_NQR_line_MHz": 0.247}, "O3": {"Vzz_1e21_V_per_m2": -2.45, "asymmetry": 0.86, "isotope": "17O", "quadrupole_coupling_size_MHz": 1.51, "highest_NQR_line_MHz": 0.41}, "O4": {"Vzz_1e21_V_per_m2": -1.33, "asymmetry": 0.25, "isotope": "17O", "quadrupole_coupling_size_MHz": 0.821, "highest_NQR_line_MHz": 0.243}}}, "structure": {"cell": {"a": 6.094, "c": 25.025}, "sites": [["Sr", "6c", 0, 0, 0.3333], ["Ti", "3a", 0, 0, 0], ["Ti", "18f", 0.0007, 0.3731, 0.8831], ["O", "6c", 0, 0, 0.2323], ["O", "6c", 0, 0, 0.4322], ["O", "18f", 0.0059, 0.2699, 0.9551], ["O", "18f", 0.0171, 0.2837, 0.1373]], "relaxed_in": "r²SCAN", "starting_structure": "a guess, made by putting other elements into a known structure and scaling its cell"}, "ground_state": {"method": "r²SCAN", "program": "dft", "energy_above_hull_meV_per_atom": 69, "magnetic_order": "none"}, "notes_on_the_results": {"notes": ["Where the asymmetry is near 1, Vzz's sign and axis say little."]}, "run_times": {"this_property": ["r²SCAN single point with electric field gradients (25 atoms, 196 k-points): 8 s on 16 vCPUs (AMD EPYC)."]}}